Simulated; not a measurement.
{"formula": "V2Pd9Te", "space_group": "P4/mmm", "property": "relaxed structure and formation energy", "method": {"name": "r²SCAN", "program": "dft", "known_error": "On magnetic metals in our tests, it missed measured formation enthalpies by 0.08 eV per atom and volumes by 2% on average. Its competing phases and elements may have used any of our builds. Put on one zero, their energies agreed within 0.13 meV per atom in nine of ten, but about one magnetic run in fifty ended in another state."}, "notes": ["A learned potential took the relaxation's first steps, and DFT finished it. No distortion of lower symmetry was looked for, except any that an order of spins or orbitals brings, so the crystal may be unstable against one.", "The values with spin–orbit coupling rest on a further run, with no atom moved and the spins started along c. All the others leave it out.", "The hull is built from a list of measured and predicted phases of these elements, in the same method. Most of those were relaxed by a learned potential and then loosely by DFT, which in a few left the potential's cell as it was.", "In our tests the cohesive energies of 22 transition metals missed by 0.4 eV per atom on average, and a compound carries its elements' errors in proportion.", "The states at the Fermi level are averaged over about 0.1 eV.", "A label such as Pd1 counts that element's sites, in the structure's order.", "Our list of phases has no other structure of this formula, so none was compared.", "r²SCAN can give a metal moments that are too large, or that the real one lacks, and can choose the wrong order."], "values": {"formation_energy_eV_per_atom": -0.248, "energy_above_hull_meV_per_atom": 35, "cohesive_energy_eV_per_atom": 4.29, "band_gap_eV": 0.0, "states_at_fermi_level_per_eV_per_atom": 0.57, "unenhanced_sommerfeld_coefficient_mJ_per_K2_per_mol_of_atoms": 1.34, "density_g_per_cm3": 10.72, "volume_Å3_per_atom": 15.32, "magnetic_order": "antiferromagnetic", "kind_of_order_is_decided_in_this_method": true, "net_moment_μB_per_formula_unit": 0.0, "formation_energy_with_spin_orbit_eV_per_atom": -0.244, "band_gap_with_spin_orbit_eV": 0.0, "states_at_fermi_level_with_spin_orbit_per_eV_per_atom": 0.59, "dimensions_of_bonding": 3, "is_polar": false, "nearest_neighbours_Å": {"V–Pd": 2.7, "Pd–Pd": 2.73, "Pd–Te": 2.77}, "neighbours": {"V": "12 Pd (4 at 2.70 and 8 at 2.77 Å) [cuboctahedron]", "Pd1": "4 Te at 2.77 Å and 8 Pd at 2.93 Å", "Pd2": "8 Pd (4 at 2.73 and 4 at 2.77 Å) and 4 V at 2.77 Å [cuboctahedron]", "Pd3": "8 Pd at 2.73 Å and 4 V at 2.77 Å [cuboctahedron]", "Pd4": "2 V at 2.70 Å, 8 Pd (2 at 2.73, 4 at 2.77 and 2 at 2.93 Å) and 2 Te at 2.93 Å", "Te": "12 Pd (4 at 2.77 and 8 at 2.93 Å) [TePd₁₂ cuboctahedron]"}, "shortest_distances_of_other_pairs_Å": {"V–V": 3.92}, "lowest_mixture_of_other_formulas": [{"formula": "VPd3", "space_group": "I4/mmm", "share_of_atoms": 0.417, "formation_energy_eV_per_atom": -0.278, "structure_is_from": "the Materials Project"}, {"formula": "VPd5", "space_group": "Cmmm", "share_of_atoms": 0.375, "formation_energy_eV_per_atom": -0.224, "structure_is_from": "Alexandria"}, {"formula": "Pd3Te2", "space_group": "R32", "share_of_atoms": 0.208, "formation_energy_eV_per_atom": -0.398, "structure_is_from": "OQMD"}], "energy_above_that_mixture_meV_per_atom": 35}, "structure": {"cell": {"a": 3.917, "c": 11.983}, "sites": [["V", "2g", 0, 0, 0.3366], ["Pd", "1c", 0.5, 0.5, 0], ["Pd", "2e", 0, 0.5, 0.5], ["Pd", "2h", 0.5, 0.5, 0.3407], ["Pd", "4i", 0, 0.5, 0.182], ["Te", "1a", 0, 0, 0]], "relaxed_in": "r²SCAN", "before_relaxation": {"source": "a calculated one from the Alexandria database", "space_group": "P4/mmm", "cell": {"a": 3.946, "c": 12.034}, "sites": [["V", "2g", 0, 0, 0.3352], ["Pd", "1c", 0.5, 0.5, 0], ["Pd", "2e", 0, 0.5, 0.5], ["Pd", "2h", 0.5, 0.5, 0.3422], ["Pd", "4i", 0, 0.5, 0.1854], ["Te", "1a", 0, 0, 0]]}}, "notes_on_the_results": {"notes": ["Through its 4 Te, Pd1 shares edges with 12 Pd, and corners with 20 Pd (Pd–Te–Pd 118 to 180°). Through its 2 Te, Pd4 shares edges with 3 Pd, and corners with 16 Pd (Pd–Te–Pd 56 to 180°). That count leaves out V.", "The formation energy is relative to bcc V, fcc Pd (ferromagnetic in r²SCAN, unlike the real metal; the moments lower that metal by about 10 meV per Pd atom) and trigonal Te."]}, "run_times": {"relaxation_and_ground_state": ["The learned potential PET-OMat, first guess at the structure, which DFT may not use (12 atoms): 8 s on 4 vCPUs (AMD EPYC).", "r²SCAN single point, 7 runs (12 atoms): from 14 s (243 k-points, light settings) to 35 s (256 k-points, spin-polarised, light settings) on 4 vCPUs (Intel Xeon), summing to 3.1 min.", "r²SCAN single point, 12 runs (spin-polarised): from 22 s (24 atoms, 100 k-points, light settings) to 1.8 min (24 atoms, 128 k-points, light settings) on 16 vCPUs (Intel Xeon), summing to 8.4 min.", "r²SCAN relaxation, 2 runs (spin-polarised): 28 s (12 atoms, 196 k-points, 6 steps) and 58 s (24 atoms, 98 k-points, 5 steps) on 16 vCPUs (Intel Xeon).", "r²SCAN single point with band energies (24 atoms, 324 k-points, bands at 77 k-points, spin-polarised): 2.1 min on 16 vCPUs (Intel Xeon).", "r²SCAN single point with density of states (24 atoms, 98 k-points, 784-point k-mesh for the density of states, spin-polarised): 74 s on 16 vCPUs (Intel Xeon).", "r²SCAN+SOC single point with density of states (24 atoms, 98 k-points, 784-point k-mesh for the density of states): 5.6 min on 16 vCPUs (Intel Xeon).", "Together these used 5.2 vCPU-hours."]}}